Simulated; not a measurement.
{"formula": "LaNiGa2", "space_group": "Cmmm", "property": "vacancy", "of": {"defect": "Ni vacancy", "charge": 0}, "method": {"name": "r²SCAN supercell, relaxed in a fixed cell", "program": "dft", "known_error": "In 25 pure metals the vacancy's energy was 0.3 eV from the measured one on average and up to 1.1 eV off; no alloy or metallic compound was checked, and of magnetic compounds only two oxides, whose O vacancies were 0.3 and 0.9 eV too high."}, "notes": ["It is in a supercell of 48 atoms that repeats every 9.5 Å.", "In the compound the chemical potential of Ni is at most its element's, and wherever it is lower, the vacancy costs less by as much."], "values": {"formation_energy_with_its_atom_put_in_its_element_eV": 1.46, "the_same_with_no_atom_moved_eV": 1.59, "element_as": "ferromagnetic fcc Ni (space group Fm-3m)", "change_of_net_moment_muB": 0.0}, "structure": {"cell": {"a": 4.234, "b": 17.572, "c": 4.246}, "sites": [["La", "4i", 0, 0.3588, 0], ["Ni", "4j", 0, 0.0712, 0.5], ["Ga", "2a", 0, 0, 0], ["Ga", "2c", 0.5, 0, 0.5], ["Ga", "4j", 0, 0.2093, 0.5]], "relaxed_in": "r²SCAN", "starting_structure": "a calculated one from the Materials Project"}, "ground_state": {"method": "r²SCAN", "program": "dft", "energy_above_hull_meV_per_atom": 0, "magnetic_order": "none"}, "notes_on_the_results": {"notes": ["Relaxing moves the nearest atoms: 5 Ga by 0.08 Å outwards on average; 1 Ni by 0.11 Å inwards.", "A learned potential (PET-OMat) gave DFT its first guess. It also pushed the atoms around this vacancy to look for other minima, and the lowest that it reached in that way led DFT to a higher form. Also relaxed: the same site from a pushed guess, 0.34 eV higher (its largest move is Ga's 2.21 Å and its shortest new contact is Ga–Ga at 2.62 Å). That comparison is only on the relaxation's coarser k-points."]}, "run_times": {"this_property": ["The learned potential PET-OMat, relaxations of a supercell with a vacancy (47 atoms, 1 defect position): 30 s on 16 vCPUs (AMD EPYC).", "r²SCAN relaxation in a fixed cell, 3 runs (3×3×3 k-mesh): from 48 s to 1.8 min (both of those: 47 atoms, 5 steps) on 16 vCPUs (Intel Xeon), summing to 4.1 min.", "r²SCAN single point, 7 runs: from 30 s (8 atoms, 900 k-points) to 7.7 min (47 atoms, 3×3×3 k-mesh, spin-polarised) on 16 vCPUs (Intel Xeon), summing to 32 min.", "r²SCAN single point (8 atoms, 162 k-points): 15 s on 4 vCPUs (Intel Xeon).", "Together these used 9.7 vCPU-hours.", "Its runs, timed or not, include those on the perfect crystal, but not any shared ones behind its element's energy."]}}